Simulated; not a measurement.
{"formula": "BaNiScS3", "space_group": "P-1", "property": "band gap", "method": {"name": "HSE06, without phonons or spin–orbit coupling", "program": "dft", "known_error": "In our tests on 44 magnetic insulators of 3d metals, HSE06 missed the measured gap, mostly an edge of absorption, by 0.7 eV on average, and was usually too wide."}, "notes": ["Whether the gap is direct is judged in the zone of the magnetic cell, which is twice as large as the crystal's primitive cell and folds its bands.", "HSE06 can open a false gap in a magnetic chalcogenide, pnictide or intermetallic compound of V, Cr, Fe, Co or Ni that is really a metal, or make a real gap far too wide: in one of our tests three times the measured one.", "The remaining notes are on the crystal's structure and ground state.", "r²SCAN's large moments can open a gap in a chalcogenide or pnictide of Fe, Co or Ni that is really a metal, as FeSe is, though a real gap may also be over twice as wide.", "r²SCAN can choose the wrong magnetic order, or give one to a crystal that really has none."], "structure": {"cell": {"a": 3.848, "b": 8.292, "c": 8.741, "alpha": 72.05, "beta": 89.72, "gamma": 89.7}, "sites": [["Ba", "2i", 0.2445, 0.2939, 0.2455], ["Ni", "2i", 0.2171, 0.422, 0.5843], ["Sc", "2i", 0.2471, 0.8236, 0.1563], ["S", "2i", 0.2519, 0.9611, 0.8438], ["S", "2i", 0.2532, 0.3829, 0.8598], ["S", "2i", 0.2661, 0.7144, 0.4628]], "relaxed_in": "r²SCAN", "starting_structure": "a calculated one from the Alexandria database"}, "values": {"band_gap_eV": 1.35, "gap_type": "direct", "least_direct_gap_eV": 1.35}, "ground_state": {"method": "r²SCAN", "program": "dft", "energy_above_hull_meV_per_atom": 31, "band_gap_eV": 0.56, "magnetic_order": "antiferromagnetic"}, "notes_on_the_results": {"notes": ["The remaining notes are on the crystal's structure and ground state.", "The crystal's relaxation began in space group P2_1/m with 12 atoms in the primitive cell, and didn't keep that symmetry.", "Against the structure on which the magnetic orders were first compared, the lowest one's relaxation shifts atoms by up to 0.13 Å."]}, "run_times": {"this_property": ["HSE06 single point with band energies (24 atoms, 18 k-points, bands at 7 k-points, spin-polarised): 68 s on 32 vCPUs (AMD EPYC)."]}}